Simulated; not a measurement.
{"formula": "ScCoNiSi2", "space_group": "I-4m2", "property": "orbital make-up of the electronic states", "method": {"name": "r²SCAN, with Löwdin's projections of the states", "program": "our DFT code", "known_error": "In our tests on 61 crystals, our DFT code and VASP agreed within 0.05 eV on a centre and 1 point on a share nine times in ten, but another choice of orbitals often changes a share by 10 to 60% of itself, and typically moves a centre by 0.1 eV, or by 0.3 for an early metal's d and 0.7 for a metal's p."}, "notes": ["Our DFT code projects the states on free atoms' orbitals, made orthogonal by Löwdin's method, and our own script averages over energy, so counts and shares are approximate.", "A shell's centre is the mean energy of the middle 80% of its filled states, over all its element's atoms, and its marks are the means around their 10% and 90% points. Its count includes its share of the bonds, so a formally empty shell has one too.", "Energies are from the Fermi level, and states are counted down to −12 eV, or −17 for Sc 3d and Si 3p. A shell may have gaps between its marks, so its centre is a mean and needn't be a level. Weight in a distant band can pull a mark far out, and the centre too.", "Densities of states are of both spins, and are converged to about 5%, except beside narrow peaks and in dips. Those at the Fermi level are averaged over about 0.1 eV, so beside a steep edge they take in its tail.", "The rest of the states lies in shells that aren't named, such as most elements' outer s, or in no orbital, as between the atoms. Most metals' empty p shells aren't projected on, so their neighbours' counts and shares take in part of that weight.", "The d shell of Sc is wide enough to take in part of the neighbours' states, so its weight in the filled states and at the Fermi level can be too high.", "The remaining notes are on the crystal's structure and ground state.", "r²SCAN puts the magnetic metals Cr, Fe and Co too low in energy beside many of their compounds, so one that has been made can seem unstable, most of all where that element is among its competing phases.", "r²SCAN can give a metal moments that are too large, or that the real one lacks, and can choose the wrong order."], "structure": {"cell": {"a": 3.791, "c": 9.511}, "sites": [["Sc", "2a", 0, 0, 0], ["Co", "2c", 0, 0.5, 0.25], ["Ni", "2d", 0, 0.5, 0.75], ["Si", "4e", 0, 0, 0.3767]], "relaxed_in": "r²SCAN", "starting_structure": "a calculated one from the Alexandria database"}, "values": {"filled_shells": {"Sc 3d": {"electrons_per_atom": 1.9, "centre_eV": -2.27, "lower_mark_eV": -6.9, "upper_mark_eV": -0.3}, "Co 3d": {"electrons_per_atom": 8.0, "centre_eV": -2.17, "lower_mark_eV": -4.1, "upper_mark_eV": -0.8}, "Ni 3d": {"electrons_per_atom": 8.9, "centre_eV": -2.66, "lower_mark_eV": -4.3, "upper_mark_eV": -1.2}, "Si 3p": {"electrons_per_atom": 3.2, "centre_eV": -3.92, "lower_mark_eV": -7.0, "upper_mark_eV": -1.3}}, "states_at_the_fermi_level_per_eV_per_atom": 0.42, "mean_states_per_eV_per_atom_in_ranges_from_the_fermi_level": {"−1.5 to 0 eV": 0.75, "−0.3 to 0 eV": 0.48, "0 to 0.3 eV": 0.39, "0 to 1.5 eV": 0.45}, "shares_at_the_fermi_level_percent": {"Sc 3d": 28, "Co 3d": 27, "Si 3p": 19, "Ni 3d": 15, "the rest": 11}, "states_at_the_fermi_level_per_eV_per_atom_of_its_element": {"Sc 3d": 0.58, "Co 3d": 0.56, "Ni 3d": 0.32, "Si 3p": 0.2}}, "ground_state": {"method": "r²SCAN", "program": "our DFT code", "energy_above_hull_meV_per_atom": 1, "magnetic_order": "ferromagnetic"}, "notes_on_the_results": {"notes": ["Within 1.5 eV of the Fermi level the density of states, per eV and atom and averaged over about 0.1 eV, is highest (1.28) at −1.20 eV. Within 1.5 eV of the Fermi level it is lowest (0.31) at the upper end of that range."]}, "run_times": {"this_property": ["Our DFT code, r²SCAN single point with density of states (5 atoms, 10×10×10 k-mesh, 19×19×19 k-mesh for the density of states, spin-polarised): 32 s on 16 vCPUs (AMD EPYC)."]}}